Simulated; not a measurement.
{"formula": "Sc3PbC", "space_group": "Pm-3m", "property": "orbital make-up of the electronic states", "method": {"name": "r²SCAN, with Löwdin's projections of the states", "program": "our DFT code", "known_error": "In our tests on 61 crystals, our DFT code and VASP agreed within 0.05 eV on a centre and 1 point on a share nine times in ten, but another choice of orbitals often changes a share by 10 to 60% of itself, and typically moves a centre by 0.1 eV, or by 0.3 for an early metal's d and 0.7 for a metal's p."}, "notes": ["Our DFT code projects the states on free atoms' orbitals, made orthogonal by Löwdin's method, and our own script averages over energy, so counts and shares are approximate.", "A shell's centre is the mean energy of the middle 80% of its filled states, over all its element's atoms, and its marks are the means around their 10% and 90% points. Its count includes its share of the bonds, so a formally empty shell has one too.", "Energies are from the Fermi level, and states are counted down to −17 eV. A shell may have gaps between its marks, so its centre is a mean and needn't be a level. Weight in a distant band can pull a mark far out, and the centre too.", "Densities of states are of both spins, and are converged to about 5%, except beside narrow peaks and in dips. Those at the Fermi level are averaged over about 0.1 eV, so beside a steep edge they take in its tail.", "The rest of the states lies in shells that aren't named, such as most elements' outer s, or in no orbital, as between the atoms. Most metals' empty p shells aren't projected on, so their neighbours' counts and shares take in part of that weight.", "The d shell of Sc is wide enough to take in part of the neighbours' states, so its weight in the filled states and at the Fermi level can be too high.", "These states are calculated without spin–orbit coupling, which would split Pb 6p."], "structure": {"cell": {"a": 4.546}, "sites": [["Sc", "3c", 0, 0.5, 0.5], ["Pb", "1a", 0, 0, 0], ["C", "1b", 0.5, 0.5, 0.5]], "relaxed_in": "r²SCAN", "starting_structure": "a calculated one from the Materials Project"}, "values": {"filled_shells": {"Sc 3d": {"electrons_per_atom": 1.8, "centre_eV": -2.45, "lower_mark_eV": null, "upper_mark_eV": -0.3}, "Pb 6s": {"electrons_per_atom": 1.5, "centre_eV": -9.56, "lower_mark_eV": -9.8, "upper_mark_eV": -8.6}, "Pb 6p": {"electrons_per_atom": 3.4, "centre_eV": -2.84, "lower_mark_eV": -4.4, "upper_mark_eV": -1.9}, "C 2p": {"electrons_per_atom": 3.5, "centre_eV": -3.01, "lower_mark_eV": -4.4, "upper_mark_eV": -2.1}}, "states_at_the_fermi_level_per_eV_per_atom": 0.51, "mean_states_per_eV_per_atom_in_ranges_from_the_fermi_level": {"−1.5 to 0 eV": 0.19, "−0.3 to 0 eV": 0.43, "0 to 0.3 eV": 0.56, "0 to 1.5 eV": 1.02}, "shares_at_the_fermi_level_percent": {"Sc 3d": 93, "C 2p": 1, "the rest": 5}, "states_at_the_fermi_level_per_eV_per_atom_of_its_element": {"Sc 3d": 0.8, "Pb 6s": 0.001, "Pb 6p": 0.009, "C 2p": 0.035}}, "ground_state": {"method": "r²SCAN", "program": "our DFT code", "energy_above_hull_meV_per_atom": 0, "magnetic_order": "none"}, "notes_on_the_results": {"notes": ["Part of Sc 3d lies far down, among the s bands, which pull its lower mark down to −6.9 eV, so that isn't given as a value.", "Within 1.5 eV of the Fermi level the density of states, per eV and atom and averaged over about 0.1 eV, is highest (2.51) at +1.15 eV. It stays above half of that from +0.98 to +1.33 eV. Within 1.5 eV of the Fermi level it is lowest (0.029) at −0.90 eV."]}, "run_times": {"this_property": ["Our DFT code, r²SCAN single point with density of states (5 atoms, 8×8×8 k-mesh, 15×15×15 k-mesh for the density of states): 12 s on 4 vCPUs (AMD EPYC)."]}}